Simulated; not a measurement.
{"formula": "KAuHfTe3", "space_group": "P2_1/m", "property": "orbital make-up of the electronic states", "method": {"name": "r²SCAN+rVV10, with Löwdin's projections of the states", "program": "our DFT code", "known_error": "In our tests on 61 crystals, our DFT code and VASP agreed within 0.05 eV on a centre and 1 point on a share nine times in ten, but another choice of orbitals often changes a share by 10 to 60% of itself, and typically moves a centre by 0.1 eV, or by 0.3 for an early metal's d and 0.7 for a metal's p."}, "notes": ["Our DFT code projects the states on free atoms' orbitals, made orthogonal by Löwdin's method, and our own script averages over energy, so counts and shares are approximate.", "A shell's centre is the mean energy of the middle 80% of its filled states, over all its element's atoms, and its marks are the means around their 10% and 90% points. Its count includes its share of the bonds, so a formally empty shell has one too.", "Energies are from the valence-band top, and states are counted down to −12 eV, or −17 for K 3p, Hf 5d, Te 5s and Te 5p. A shell may have gaps between its marks, so its centre is a mean and needn't be a level. Weight in a distant band can pull a mark far out, and the centre too.", "The shares of the highest filled and the lowest empty state are means over any states that are degenerate with them. Those within 0.3 eV can differ, since a flatter band nearby can outweigh that state.", "The rest of the states lies in shells that aren't named, such as most elements' outer s, or in no orbital, as between the atoms. Most metals' empty p shells aren't projected on, so their neighbours' counts and shares take in part of that weight.", "The remaining notes are on the crystal's structure and ground state.", "The ground state's two gaps alone don't show whether spin–orbit coupling has inverted the bands.", "Without spin–orbit coupling, a narrow gap in r²SCAN+rVV10 of a compound of Sb, Te, Hg or Tl can be too wide as well as too narrow."], "values": {"filled_shells": {"K 3p": {"electrons_per_atom": 6.0, "centre_eV": -14.76, "lower_mark_eV": -14.8, "upper_mark_eV": -14.7}, "Au 5d": {"electrons_per_atom": 9.7, "centre_eV": -4.77, "lower_mark_eV": -5.9, "upper_mark_eV": -2.6}, "Hf 5d": {"electrons_per_atom": 2.8, "centre_eV": null, "lower_mark_eV": null, "upper_mark_eV": -1.5}, "Te 5s": {"electrons_per_atom": 1.8, "centre_eV": -11.6, "lower_mark_eV": -12.3, "upper_mark_eV": -8.4}, "Te 5p": {"electrons_per_atom": 4.6, "centre_eV": -3.03, "lower_mark_eV": -5.4, "upper_mark_eV": -1.2}}, "shares_within_0.3_eV_of_the_valence_band_top_percent": {"Te 5p": 70, "Au 5d": 15, "Hf 5d": 13, "the rest": 2}, "shares_within_0.3_eV_of_the_conduction_band_bottom_percent": {"Hf 5d": 75, "Te 5p": 11, "Au 5d": 1, "Te 5s": 1, "the rest": 11}, "shares_of_the_highest_filled_state_percent": {"Te 5p": 72, "Au 5d": 14, "Hf 5d": 13, "the rest": 1}, "shares_of_the_lowest_empty_state_percent": {"Hf 5d": 78, "Te 5p": 8, "Au 5d": 1, "Te 5s": 1, "the rest": 12}}, "structure": {"cell": {"a": 8.615, "b": 4.152, "c": 10.675, "beta": 110.69}, "sites": [["K", "2e", 0.2424, 0.25, 0.2091], ["Au", "2e", 0.4182, 0.25, 0.8926], ["Hf", "2e", 0.7999, 0.25, 0.3268], ["Te", "2e", 0.4175, 0.25, 0.6385], ["Te", "2e", 0.7738, 0.25, 0.0563], ["Te", "2e", 0.9445, 0.25, 0.6253]], "relaxed_in": "r²SCAN+rVV10", "starting_structure": "a calculated one from the Open Quantum Materials Database"}, "ground_state": {"method": "r²SCAN+rVV10", "program": "our DFT code", "energy_above_hull_meV_per_atom": 0, "magnetic_order": "none"}, "notes_on_the_results": {"notes": ["Part of Hf 5d lies far down, among the s bands, which pull its lower mark down to −8.9 eV, and can pull its centre too, which comes out at −3.35 eV, so neither is given as a value.", "The highest energy at which K 3p holds most of the states is −14.68 eV, and the next band begins 1.10 eV above that.", "These states are calculated without spin–orbit coupling, which would split Au 5d, Hf 5d and Te 5p, and could mix or swap the make-up of the band edges."]}, "run_times": {"this_property": ["Our DFT code, r²SCAN+rVV10 single point with density of states (12 atoms, 84 k-points, 588-point k-mesh for the density of states): 73 s on 16 vCPUs (Intel Xeon)."]}}